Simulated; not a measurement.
{"formula": "TlLa2AgS4", "space_group": "Cmcm", "property": "band gap", "method": {"name": "HSE06, without phonons or spin–orbit coupling, but for the values that name the coupling", "program": "dft", "known_error": "In our tests on 80 compounds of Cu or Ag, HSE06 missed the measured gap by 0.35 eV on average, and was usually too narrow."}, "notes": ["The change that spin–orbit coupling makes to the gap is from HSE06 made self-consistent with it.", "Coordinates of k are in the reciprocal axes of the conventional cell."], "values": {"band_gap_eV": 2.01, "gap_type": "indirect", "valence_top_at": "Γ", "conduction_bottom_at": "zone-boundary point k = (0, 1, 0)", "least_direct_gap_eV": 2.36, "least_direct_gap_at": "Γ", "band_gap_with_spin_orbit_eV": 2.0, "least_direct_gap_with_spin_orbit_eV": 2.34}, "structure": {"cell": {"a": 4.221, "b": 13.866, "c": 14.561}, "sites": [["Tl", "4c", 0, 0.1115, 0.25], ["Ag", "4c", 0, 0.837, 0.25], ["La", "8f", 0, 0.3675, 0.0648], ["S", "4a", 0, 0, 0], ["S", "4c", 0, 0.4418, 0.25], ["S", "8f", 0, 0.2655, 0.607]], "relaxed_in": "r²SCAN+rVV10", "starting_structure": "a calculated one from the Alexandria database"}, "ground_state": {"method": "r²SCAN+rVV10", "program": "dft", "energy_above_hull_meV_per_atom": 29, "band_gap_eV": 1.54, "band_gap_with_spin_orbit_eV": 1.53, "magnetic_order": "none"}, "run_times": {"this_property": ["HSE06 single point with band energies (16 atoms, 24 k-points, bands at 2 k-points): 42 s on 16 vCPUs (Intel Xeon).", "HSE06 single point (16 atoms, 12 k-points): 13 s on 16 vCPUs (Intel Xeon).", "HSE06+SOC single point (16 atoms, 12 k-points): 1.8 min on 16 vCPUs (Intel Xeon).", "Together these used 43 vCPU-minutes."]}}